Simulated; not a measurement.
{"step": "BH2OC(CF3)(CHC(CF3)(O))* → hfac* + BH2*", "abbreviations": {"hfac": "hexafluoroacetylacetonate, C5HO2F6"}, "face": "Rh(100)", "about": "Part of a network of reactions for the thermal atomic layer deposition of Rh on itself. The slab was cut from the crystal at rev-vdW-DF2's lattice (a = 3.811 Å), and is 7.6 Å thick, with its lowest 60% of atoms held. In rev-vdW-DF2 its surface energy is 14% above that of the lowest face that was tried, (111). In rev-vdW-DF2's tests of this slab with Cl, CO and an adatom, a finer k-mesh than the energies' moved an energy of adsorption by up to 0.01 eV (0.6%), a wider cell (where the site was the same) by 0.007 eV (0.4%), and more held layers by 0.02 eV (1.1%), where the percentages are of those energies' mean size.", "method": "Plane-wave PAW DFT in our DFT code. rev-vdW-DF2 made the structures and vibrations, from starts that learned potentials proposed, and r²SCAN+rVV10, optB88-vdW and RPBE are single points on those structures. optB88-vdW is close kin to rev-vdW-DF2, so their agreement shows little, and RPBE has no dispersion, so it binds large fragments too weakly. A star marks what is adsorbed. Each fragment is alone in its cell on a clean face, where a film that grows is crowded and rough. Energies are electronic, with no zero-point energy unless they say so. The slab is Rh125, with its lowest 75 atoms held, in a cell of 1.82 nm² by 25 Å, with a dipole correction. Its k-mesh is 2×2 shifted for structures and 3×3 shifted for energies, which are extrapolated from a Gaussian smearing of 0.2 eV. Each energy had a search for lower electronic states. rev-vdW-DF2's also tested for a magnet, and the other methods have spin only where it found one. Wavenumbers are with the slab held still, so by the reduced mass the stretch of a bond to one of its atoms is too low, by up to about half where that atom is much the lighter. Reactants and products are each at their lowest found, and apart, from runs that aren't among those timed here. Free molecules and solids were relaxed in rev-vdW-DF2 too, in cells and meshes of their own, and each method has one cutoff for them and the slab. Atoms count as bonded within 1.22 times the sum of their covalent radii plus 0.1 Å, and hollows of different stacking aren't told apart.", "search": "The learned potential PET-MAD began 18 scans and 40 guesses with the bonds half made, and refined the lowest, which it also tried at 24 other places. Another learned potential climbed from 32 copies of the lowest tops. DFT tried 2 of the lowest paths, and a lower one may exist. Moves between sites and conformers are taken to be faster than the step. One calculator jumped between all these structures, which is the likely cause of any warning on its trajectory's energy.", "known_errors": ["Against 15 barriers of small molecules on Ru, Rh, Ir and NiAl, derived from measurements (three are those of functionals that match molecular beams, one of them RPBE), the mean absolute error was 0.41 eV (46% of the mean size) in rev-vdW-DF2, 0.50 (55%) in r²SCAN+rVV10, 0.35 (39%) in optB88-vdW and 0.16 (18%) in RPBE. On average rev-vdW-DF2 put the 7 from the gas 0.56 eV (77%) too low, the 5 splittings on the surface 0.29 eV (31%) too low and the 3 recombinations 0.28 eV (22%) too high. In rev-vdW-DF2, 29 differences between them of over 0.2 eV (0.87 on average) were 58% off, and 86% had the right sign. So rev-vdW-DF2 missed our pass mark (0.2 eV and 25%, with differences under 50% off and 85% right in sign). RPBE met it. Trends between faces are barely tested. No measured case had a halogen, a precursor or a large ligand, or was on Mo or a silicide.", "A random 162 steps were searched again on PET-MAD alone, about three times as hard and from another seed. In rev-vdW-DF2 its top was over 0.1 eV lower (about 14% of a typical barrier) in 24, and that much higher in 11. Only 10 of the lower ones were converged saddles that lead to the products, and those were at most 0.5 eV lower.", "As a test of the program alone, VASP made r²SCAN+rVV10 single points on the same structures for 1099 steps of smaller fragments without spin. Its barriers differed from our DFT code's by a mean 0.004 eV (0.6% of their mean size), and by at most 0.03."], "outcome": "The top is a saddle that was converged on DFT's forces, with a negative curvature along its mode. DFT relaxations from its two sides gave the structures before and after it. Those could stop at 0.05 eV/Å, so either may be a shelf and no true minimum.", "top_above_the_reactants_eV": {"rev-vdW-DF2": 0.6, "r²SCAN+rVV10": 0.57, "optB88-vdW": 0.66, "RPBE": 0.66, "range": "0.09 eV, 14% of their mean size (0.09 eV without RPBE)"}, "top_above_the_free_molecule_eV": {"rev-vdW-DF2": -1.95, "r²SCAN+rVV10": -2.73, "optB88-vdW": -1.87, "RPBE": 0.28, "range": "3.01 eV, 176% of their mean size (0.86 eV without RPBE)", "signs": "differ, but only by RPBE's"}, "reaction_energy_eV": {"rev-vdW-DF2": -0.56, "r²SCAN+rVV10": -0.77, "optB88-vdW": -0.35, "RPBE": -0.63, "range": "0.42 eV, 73% of their mean size (0.42 eV without RPBE)", "signs": "agree"}, "rates": {"about": "By transition-state theory, at kT/h over the highest in free energy of the top and the two sides, with no tunnelling, diffusion or count of equivalent paths. Where two fragments meet, a constant is per site, and is to be multiplied by both coverages. The adsorbate's atoms vibrate harmonically on a rigid slab, with imaginary modes and those under 50 cm⁻¹ raised to that, which understates the entropy of what is loosely bound.", "°C": [200, 300, 400], "forward": {"rev-vdW-DF2_zero_point_change_to_the_top_eV": -0.05, "rev-vdW-DF2_prefactor_over_the_top_at_300_°C_per_s": "4.6e+12", "log10_rate_constant_per_s": {"rev-vdW-DF2": [6.7, 7.8, 8.5], "r²SCAN+rVV10": [7.0, 8.0, 8.8], "optB88-vdW": [6.1, 7.3, 8.1], "RPBE": [6.1, 7.3, 8.1], "range": [0.9, 0.7, 0.7], "range_without_RPBE": [0.9, 0.7, 0.7]}}, "backward": {"rev-vdW-DF2_zero_point_change_to_the_top_eV": 0.1, "rev-vdW-DF2_prefactor_over_the_top_at_300_°C_per_s": "3.5e+12", "log10_rate_constant_per_s": {"rev-vdW-DF2": [-0.8, 1.5, 3.1], "r²SCAN+rVV10": [-2.8, -0.1, 1.8], "optB88-vdW": [0.8, 2.8, 4.3], "RPBE": [-2.2, 0.4, 2.2], "range": [3.6, 2.9, 2.5], "range_without_RPBE": [3.6, 2.9, 2.5]}}, "from_the_gas": {"about": "Of an ideal gas that is trapped at every collision, and then either leaves or takes this step, on 15 sites a nm².", "collisions_per_site_and_s_at_10_Pa": [5400.0, 4900.0, 4600.0], "log10_chance_per_collision": {"rev-vdW-DF2": [0.0, 0.0, 0.0], "r²SCAN+rVV10": [0.0, 0.0, 0.0], "optB88-vdW": [0.0, 0.0, 0.0], "RPBE": [-7.5, -7.1, -6.8], "range": [7.5, 7.1, 6.8], "range_without_RPBE": [0.0, 0.0, 0.0]}}}, "in_rev-vdW-DF2": {"apart": {"BH2OC(CF3)(CHC(CF3)(O))*": "B to 2 Rh; H to 1 Rh; C to 1 Rh (×3); O to 2 Rh", "BH2*": "B to 5 Rh; H to 2 Rh (×2)", "hfac*": "O to 1 Rh (×2); C to 1 Rh (×2); C to 2 Rh"}, "along_the_path": {"before": {"eV_against_the_top_on_the_structures_mesh": -0.6, "parting_B1–O4_Å": 1.4, "bonded": "B to 2 Rh; H to 1 Rh; C to 1 Rh (×3); O to 2 Rh"}, "top": {"eV_against_the_top_on_the_structures_mesh": 0.0, "parting_B1–O4_Å": 1.98, "bonded": "B to 3 Rh; H to 1 Rh; O to 1 Rh; C to 1 Rh (×3); O to 2 Rh"}, "after": {"eV_against_the_top_on_the_structures_mesh": -0.74, "parting_B1–O4_Å": 2.99, "bonded": "B to 5 Rh; H to 1 Rh (×2); O to 1 Rh; C to 1 Rh (×3); O to 2 Rh"}}, "at_the_top": {"bonds_to_the_slab_Å": {"B1–Rh(s)": [2.1, 2.14, 2.62], "H2–Rh(s)": [1.69], "O4–Rh(s)": [2.07], "C5–Rh(s)": [2.09], "C6–Rh(s)": [2.16], "C8–Rh(s)": [2.27], "O9–Rh(s)": [2.12, 2.25]}, "own_bonds_Å": {"B1–H2": 1.39, "B1–H3": 1.21, "O4–C5": 1.39, "C5–C6": 1.49, "C6–C8": 1.44, "C8–O9": 1.35, "C8–C10": 1.54, "C10–F11": 1.35, "C10–F12": 1.36, "C10–F13": 1.36, "C5–C14": 1.54, "C14–F15": 1.35, "C14–F16": 1.36, "C14–F17": 1.36}, "bader_charge_e": -0.98, "bader_charges_e": {"B1": 1.0, "O4": -0.95, "C5": 0.48, "C6": -0.09, "C8": 0.56, "O9": -0.99, "C10": 1.75, "F11": -0.64, "F12": -0.61, "F13": -0.64, "C14": 1.75, "F15": -0.64, "F16": -0.61, "F17": -0.64}, "work_function_eV": {"clean": 5.37, "with_it": 5.59}, "d_band_centre_of_the_bonded_atoms_when_clean_eV": -1.69, "largest_move_of_a_slab_atom_Å": 0.16, "wavenumbers_cm-1": "361i 48 51 60 64 69 79 115 135 183 203 234 261 287 326 339 361 390 421 427 437 460 488 504 516 534 553 584 588 633 682 687 743 760 802 869 958 1008 1057 1065 1078 1099 1115 1175 1187 1218 1261 1363 1696 2487 3007", "structure_Å": "B1 0.00 0.00 1.42; H2 -1.26 0.49 1.73; H3 0.27 -0.74 2.33; O4 1.13 1.50 2.04; C5 1.01 2.88 1.97; C6 -0.39 3.38 2.06; H7 -1.05 2.70 2.63; C8 -0.87 4.73 2.03; O9 -0.19 5.85 1.68; C10 -1.98 5.04 3.05; F11 -2.62 6.21 2.80; F12 -1.43 5.14 4.28; F13 -2.92 4.07 3.10; C14 1.99 3.46 3.00; F15 2.01 4.81 3.02; F16 1.65 3.05 4.25; F17 3.27 3.04 2.79; Rh(s) 1.29 -1.83 0.04; Rh(s) 1.37 0.86 0.08; Rh(s) -1.44 0.86 0.09; Rh(s) 1.35 3.52 0.01; Rh(s) -1.38 3.55 0.15; Rh(s) 1.33 6.24 0.07; Rh(s) -1.44 6.31 0.04"}}, "notes": ["Whatever has over nine atoms other than H is in a wider cell than the rest. Each energy is taken against its own cell's clean slab.", "No barrier was sought between the gas and its adsorbed state."], "run_times": ["a search for a fragment's poses with the learned potential PET-MAD (142 atoms): 2,905 s on 16 vCPUs (Intel Xeon).", "a search for a step's saddles with the learned potential PET-MAD (142 atoms): 2,738 s on 16 vCPUs (AMD EPYC).", "rev-vdW-DF2 search for a saddle and its ends in our DFT code, with the learned potential PET-MAD choosing the steps (142 atoms): 1,985 s on 16 vCPUs (AMD EPYC).", "rev-vdW-DF2 relaxation of a slab in our DFT code (125 atoms): 209 s on 16 vCPUs (Intel Xeon).", "a run of our DFT code that needed more memory, 2 runs (125 to 142 atoms): 376 to 912 s each on 16 vCPUs (AMD EPYC, Intel Xeon).", "rev-vdW-DF2 single point on a slab in our DFT code, with a search for lower electronic states, 2 runs (125 to 142 atoms): 438 to 1,073 s each on 32 vCPUs (AMD EPYC, Intel Xeon).", "r²SCAN+rVV10 single point on a slab in our DFT code, with a search for lower electronic states, 2 runs (125 to 142 atoms): 561 to 767 s each on 16 vCPUs (Intel Xeon).", "optB88-vdW single point on a slab in our DFT code, with a search for lower electronic states, 2 runs (125 to 142 atoms): 151 to 245 s each on 16 vCPUs (AMD EPYC).", "RPBE single point on a slab in our DFT code, with a search for lower electronic states, 2 runs (125 to 142 atoms): 285 to 367 s each on 16 vCPUs (Intel Xeon).", "rev-vdW-DF2 single point on a slab in our DFT code, with a search for lower electronic states (125 atoms): 210 s on 16 vCPUs (Intel Xeon).", "searches for saddles and their ends with a learned potential, and not DFT (142 atoms): 20 s on one shared H100.", "rev-vdW-DF2 force constants of an adsorbate by finite differences in our DFT code, 3 runs (142 atoms): 1,526 to 2,627 s each on 16 vCPUs (AMD EPYC, Intel Xeon)."]}